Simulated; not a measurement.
{"property": "hyperfine couplings of a paramagnetic defect, as ESR and ENDOR would see them", "host": "wurtzite AlN", "formula": "AlN", "defect": "Ga on a site of Al next to S on a site of N", "symbol": "Ga_Al–S_N", "charge": 0, "spin_S": "1/2", "method": "Every coupling is calculated by DFT, and not measured, in the plane-wave PAW program VASP 6.6.1 (a patched build), with the tensors as in Szász, Hornos, Marsman and Gali (Phys. Rev. B 88, 075202). Each is under its method's name: the screened hybrid HSE06; DD-PBE0, an unscreened hybrid with a share of 1/ε∞ = 0.236 of exact exchange (with ε∞ from r²SCAN in our DFT code); the meta-GGA r²SCAN; or the GGA PBEsol. With less exact exchange a trapped carrier tends to spread further. The cell has 160 sites, on r²SCAN's lattice from our DFT code, with the Γ point alone, a cutoff of 405 eV and the PAW files Al_GW, Ga_d_GW, N and S_GW. The starting structure and the spin came from an earlier search over sites, shapes and spins, in r²SCAN and HSE06 in our DFT code. HSE06 relaxed it at that spin, aiming at forces under 0.05 eV/Å. Each method was then made self-consistent at that one structure and spin, from HSE06's orbitals. To show the one k-point's error, which is probably smaller in the hybrids, PBEsol was also run on a 2×2×2 Monkhorst–Pack mesh. The contact term includes VASP's perturbative term for the core's polarisation at N, which VASP finds with a GGA's potential in every method. It leaves out the frozen core's polarisation at Al, Ga and S. The calculation is scalar-relativistic, with no spin–orbit coupling, and so has no g shift and no orbital term. It has no vibrations either. Nuclear spins, moments and abundances are from EasySpin's table, after Stone (IAEA INDC(NDS)-0658 and 0650).", "lab_check": "For nuclei other than transition-metal guests' own, the method passed its check against 73 measured couplings of 45 centres: HSE06's median error in a coupling's size was 7%, with 65 within 30%. DD-PBE0's was 7%, r²SCAN's 10% and PBEsol's 19%. HSE06's median error in 16 measured quadrupole couplings' sizes was 8%, and 58 of 71 centres had the point group of their source's model. Signs weren't checked, and many of the measured values were read from abstracts or from others' tables. Another 8 measured centres have no finished calculation.", "known_error": "In tests in HSE06 on a few centres, the largest coupling of the atom with the most spin changed by up to 7% in a cell twice as large (5 centres, in SiC, AlN, Si₃N₄ and HfO₂), by up to 3% with a higher cutoff and finer grids (9 centres), and by under 1% when relaxed further (10). In the first two of those tests, weaker couplings changed by up to 11% and 6%. All of those were at the Γ point. For five more centres in smaller cells of InGaZnO₄, In₂O₃ and ZnO, three of them at a mean-value point, the higher cutoff and finer grids changed none by over 4%. In narrower gaps the spin reaches further, and the errors are larger: for Se⁺ in Si, in PBEsol, 512 sites on a mesh changed the nearest Si's coupling by about 20%, and a weaker one by over a factor of two. Each PAW file was tested on a few small radicals or free ions, against all-electron X2C in PySCF in the same functional, with the coupling's operator by our own code. Each isotope below has VASP's error in a for the worst test with s-like spin, and for the worst with pure p or d spin, whose a comes from polarisation alone, where there was such a test. Those errors are percentages of the all-electron HSE06 value, and a positive one lies on the side away from zero. With p or d spin, much of r²SCAN's and PBEsol's difference from HSE06 in a is this error in the core's treatment, so b and the atoms' spins compare the functionals more fairly. The field gradients weren't tested in that way. Quadrupole couplings of B, Zn, Ga, Ge and In may be somewhat off. Searching 61 defects again, with three times the random moves, found a lower state at 7 of their 183 stable charges (4%).", "definitions": "Couplings are for H = S·A·I, with the state's whole spin S, and include the sign of the isotope's magnetic moment. The isotropic part a is the contact term. The axial part b is half of the dipolar principal value of largest size, so an axial tensor has a + 2b along its axis and a − b across it. At g = 2, 28.0 MHz splits a line by 1 mT. Vzz is the electric field gradient's principal value of largest size, and η is |Vxx − Vyy|/|Vzz|. In the methods other than HSE06, b and Vzz are from the principal values whose axes lie nearest to HSE06's. An atom's spin is the net spin, in electrons, of all the space that is nearer to it than to any other atom, so a vacancy's is shared among its neighbours. The parts by angular momentum are those within its PAW sphere, which misses much of a diffuse orbital and can take in some of a neighbour's. Places are in Å from the defect's middle. They and the axes are in the Cartesian frame of the primitive cell below. A small v is a vacancy.", "notes": ["The quadrupole coupling of Al may be somewhat too small, through its PAW file."], "structure_in_HSE06": {"in_words": "One Ga lies 0.57 Å from a 4-fold site of Al, with 3 N at 1.96 to 1.97 Å, 1 S at 2.36 Å and 1 Al at 2.63 Å. One S lies on a 4-fold site of N, with 3 Al at 2.21 to 2.25 Å and 1 Ga at 2.36 Å. Those two atoms are 2.36 Å apart.", "atoms_as_element_x_y_z_spin": ["Ga 0.96 0.56 0.39 0.30", "S -0.96 -0.56 -0.39 0.00", "N 0.46 2.24 -0.47 0.09", "N 2.16 -0.72 -0.48 0.09", "N 0.49 0.28 2.28 0.07", "Al -1.05 -2.65 0.29 0.00", "Al -2.82 0.42 0.30 0.00", "Al -1.04 -0.60 -2.64 0.00", "Al 3.58 0.32 0.22 0.08", "Al 2.07 2.95 0.22 0.08"]}, "spin_on_all_atoms_by_element": {"HSE06": {"Al": 0.28, "Ga": 0.3, "N": 0.43, "S": 0.0}, "DD-PBE0": {"Al": 0.28, "Ga": 0.29, "N": 0.43, "S": 0.0}, "r²SCAN": {"Al": 0.27, "Ga": 0.29, "N": 0.45, "S": 0.0}, "PBEsol": {"Al": 0.31, "Ga": 0.24, "N": 0.45, "S": 0.0}, "PBEsol on the mesh": {"Al": 0.28, "Ga": 0.27, "N": 0.45, "S": 0.0}}, "isotopes": {"⁶⁹Ga": {"I": "3/2", "γ/2π_MHz/T": 10.248, "Q_barn": 0.171, "natural_abundance_percent": 60.108, "tests_on_radicals": {"with s-like spin": {"all_electron_a_in_HSE06_MHz": 1783, "VASP's_error_percent": {"HSE06": -1, "r²SCAN": -3, "PBEsol": 0}}, "with pure p spin": {"all_electron_a_in_HSE06_MHz": -310, "VASP's_error_percent": {"HSE06": 22, "r²SCAN": 31, "PBEsol": 5}}, "VASP's_error_in_b_in_HSE06_percent": -2}}, "³³S": {"I": "3/2", "γ/2π_MHz/T": 3.272, "Q_barn": -0.0678, "natural_abundance_percent": 0.76, "tests_on_radicals": {"with s-like spin": {"all_electron_a_in_HSE06_MHz": 230, "VASP's_error_percent": {"HSE06": 1, "r²SCAN": -3, "PBEsol": 3}}, "with pure p spin": {"all_electron_a_in_HSE06_MHz": 34.3, "VASP's_error_percent": {"HSE06": -1, "r²SCAN": -18, "PBEsol": 18}}, "VASP's_error_in_b_in_HSE06_percent": 0}}, "¹⁴N": {"I": "1", "γ/2π_MHz/T": 3.078, "Q_barn": 0.02044, "natural_abundance_percent": 99.632, "tests_on_radicals": {"with s-like spin": {"all_electron_a_in_HSE06_MHz": 127, "VASP's_error_percent": {"HSE06": 2, "r²SCAN": 13, "PBEsol": 5}}, "with pure p spin": {"all_electron_a_in_HSE06_MHz": 26.2, "VASP's_error_percent": {"HSE06": 6, "r²SCAN": 67, "PBEsol": 22}}, "VASP's_error_in_b_in_HSE06_percent": 3}}, "²⁷Al": {"I": "5/2", "γ/2π_MHz/T": 11.103, "Q_barn": 0.1466, "natural_abundance_percent": 100.0, "tests_on_radicals": {"with s-like spin": {"all_electron_a_in_HSE06_MHz": 640, "VASP's_error_percent": {"HSE06": -1, "r²SCAN": -5, "PBEsol": 0}}, "with pure p spin": {"all_electron_a_in_HSE06_MHz": -118, "VASP's_error_percent": {"HSE06": 4, "r²SCAN": 11, "PBEsol": -4}}, "VASP's_error_in_b_in_HSE06_percent": 0}}}, "about_the_shells": "No symmetry was imposed on the runs. The approximate point group has those of the crystal's operations that keep the nearby atoms within 0.07 Å (0.2 Å in a flexible network, if its bonds match), and the main spins and their couplings within 15%, in HSE06 or on a mesh if one was run. Spins and tensors are averaged over it, since the supercell and its k-point often have less symmetry than the defect. Where they split like nuclei by more than that, the group found is too low. A shell is the nuclei of one element that lie about as far from the defect's middle and whose principal values match within about 5% of the largest, by symmetry or by chance. Its values are their mean, and its place, neighbours and axis are those of one of them. Only the defect's own atoms, those with the most spin and the most strongly coupled are given, and none that lies nearly as close to the defect's image in the next cell. The values are for one frozen structure, whose spin can be gathered on fewer atoms than ESR finds. A real centre that hops or tunnels between like distortions shows their average, and one on another of the host's sites may differ.", "approximate_point_group": "Cs", "shells": [{"nucleus": "⁶⁹Ga", "count": 1, "role": "the defect's own and the one with the most spin in HSE06", "place_Å": "0.96 0.56 0.39", "neighbours": "3 N at 1.96 to 1.97 Å, 1 S at 2.36 Å and 1 Al at 2.63 Å", "spin_on_each_atom": {"HSE06": 0.296, "DD-PBE0": 0.294, "r²SCAN": 0.288, "PBEsol": 0.242, "PBEsol on the mesh": 0.274}, "spin_in_its_sphere_in_HSE06": {"s": 0.07, "p": 0.103, "d": 0.028}, "isotropic_a_MHz": {"HSE06": 1405, "DD-PBE0": 1401, "r²SCAN": 1406, "PBEsol": 1301, "PBEsol on the mesh": 1460}, "axial_b_MHz": {"HSE06": 78.8, "DD-PBE0": 78.6, "r²SCAN": 78.1, "PBEsol": 60.5, "PBEsol on the mesh": 69.7}, "principal_values_in_HSE06_MHz": [1563, 1327, 1326], "axis_of_b_in_HSE06": "0.82 0.47 0.32", "quadrupole_coupling_eQVzz/h_MHz": {"PBEsol": 17.2, "PBEsol on the mesh": 11.7}, "η_in_HSE06": 0.75}, {"nucleus": "³³S", "count": 1, "role": "the defect's own", "place_Å": "-0.96 -0.56 -0.39", "from_the_nearest_atom_with_the_most_spin_Å": 2.36, "neighbours": "3 Al at 2.21 to 2.25 Å and 1 Ga at 2.36 Å", "spin_on_each_atom": {"HSE06": -0.002, "DD-PBE0": -0.002, "r²SCAN": -0.003, "PBEsol": -0.002, "PBEsol on the mesh": -0.002}, "spin_in_its_sphere_in_HSE06": {"p": -0.001}, "isotropic_a_MHz": {"HSE06": -1.69, "DD-PBE0": -1.54, "r²SCAN": -2.91, "PBEsol": -2.18, "PBEsol on the mesh": -0.51}, "axial_b_MHz": {"HSE06": -0.14, "DD-PBE0": -0.14, "r²SCAN": -0.24, "PBEsol": -0.09, "PBEsol on the mesh": -0.12}, "principal_values_in_HSE06_MHz": [-1.98, -1.58, -1.52], "axis_of_b_in_HSE06": "0.86 0.49 0.15", "quadrupole_coupling_eQVzz/h_MHz": {"HSE06": -0.29, "DD-PBE0": -0.29, "r²SCAN": -0.49, "PBEsol": -0.95, "PBEsol on the mesh": -0.82}}, {"nucleus": "¹⁴N", "count": 2, "place_Å": "2.16 -0.72 -0.48", "from_the_nearest_atom_with_the_most_spin_Å": 1.96, "neighbours": "3 Al at 1.85 to 1.89 Å and 1 Ga at 1.96 Å", "spin_on_each_atom": {"HSE06": 0.091, "DD-PBE0": 0.091, "r²SCAN": 0.094, "PBEsol": 0.083, "PBEsol on the mesh": 0.091}, "spin_in_its_sphere_in_HSE06": {"s": 0.016, "p": 0.051}, "isotropic_a_MHz": {"HSE06": 48.6, "DD-PBE0": 48.7, "r²SCAN": 51.3, "PBEsol": 47.7, "PBEsol on the mesh": 45.2}, "core's_part_of_a_in_HSE06_MHz": -3.12, "axial_b_MHz": {"HSE06": 3.95, "DD-PBE0": 3.97, "r²SCAN": 4.1, "PBEsol": 3.41, "PBEsol on the mesh": 3.87}, "principal_values_in_HSE06_MHz": [56.5, 44.8, 44.6], "axis_of_b_in_HSE06": "-0.28 0.79 0.55", "quadrupole_coupling_eQVzz/h_MHz": {"HSE06": 0.94, "DD-PBE0": 0.95, "r²SCAN": 0.98, "PBEsol": 1.12, "PBEsol on the mesh": 0.98}, "η_in_HSE06": 0.38}, {"nucleus": "¹⁴N", "count": 1, "place_Å": "0.49 0.28 2.28", "from_the_nearest_atom_with_the_most_spin_Å": 1.97, "neighbours": "3 Al at 1.86 to 1.88 Å and 1 Ga at 1.97 Å", "spin_on_each_atom": {"HSE06": 0.066, "DD-PBE0": 0.066, "r²SCAN": 0.068, "PBEsol": 0.062, "PBEsol on the mesh": 0.069}, "spin_in_its_sphere_in_HSE06": {"s": 0.013, "p": 0.035}, "isotropic_a_MHz": {"HSE06": 39.2, "DD-PBE0": 39.2, "r²SCAN": 40.7, "PBEsol": 41.4, "PBEsol on the mesh": 38.1}, "core's_part_of_a_in_HSE06_MHz": -1.96, "axial_b_MHz": {"HSE06": 2.72, "DD-PBE0": 2.74, "r²SCAN": 2.83, "PBEsol": 2.37, "PBEsol on the mesh": 2.8}, "principal_values_in_HSE06_MHz": [44.6, 36.6, 36.3], "axis_of_b_in_HSE06": "-0.47 -0.27 0.84", "quadrupole_coupling_eQVzz/h_MHz": {"HSE06": 0.95, "DD-PBE0": 0.95, "r²SCAN": 0.99, "PBEsol": 1.11, "PBEsol on the mesh": 0.96}, "η_in_HSE06": 0.36}, {"nucleus": "²⁷Al", "count": 1, "place_Å": "-1.08 -0.62 2.71", "from_the_nearest_atom_with_the_most_spin_Å": 3.31, "neighbours": "4 N at 1.86 to 1.91 Å", "spin_on_each_atom": {"HSE06": 0.012, "DD-PBE0": 0.012, "r²SCAN": 0.012, "PBEsol": 0.013, "PBEsol on the mesh": 0.013}, "spin_in_its_sphere_in_HSE06": {"s": 0.004, "p": 0.003, "d": 0.001}, "isotropic_a_MHz": {"PBEsol": 45.5, "PBEsol on the mesh": 32.7}, "axial_b_MHz": {"HSE06": 1.68, "DD-PBE0": 1.69, "r²SCAN": 1.67, "PBEsol": 1.34, "PBEsol on the mesh": 1.75}, "principal_values_in_HSE06_MHz": [40.6, 35.7, 35.5], "axis_of_b_in_HSE06": "0.86 0.50 0.06", "quadrupole_coupling_eQVzz/h_MHz": {"HSE06": -3.09, "DD-PBE0": -3.09, "r²SCAN": -2.95, "PBEsol": -2.69, "PBEsol on the mesh": -2.95}, "η_in_HSE06": 0.33}, {"nucleus": "²⁷Al", "count": 2, "place_Å": "2.04 4.78 2.69", "from_the_nearest_atom_with_the_most_spin_Å": 4.93, "neighbours": "4 N at 1.87 to 1.90 Å", "spin_on_each_atom": {"HSE06": 0.009, "DD-PBE0": 0.009, "r²SCAN": 0.009, "PBEsol": 0.01, "PBEsol on the mesh": 0.009}, "spin_in_its_sphere_in_HSE06": {"s": 0.004, "p": 0.003, "d": 0.001}, "isotropic_a_MHz": {"HSE06": 31.8, "DD-PBE0": 32.0, "r²SCAN": 32.9, "PBEsol": 37.0, "PBEsol on the mesh": 30.7}, "axial_b_MHz": {"HSE06": 1.28, "DD-PBE0": 1.28, "r²SCAN": 1.27, "PBEsol": 0.97, "PBEsol on the mesh": 1.23}, "principal_values_in_HSE06_MHz": [34.4, 30.6, 30.5], "axis_of_b_in_HSE06": "-0.12 0.99 0.10", "quadrupole_coupling_eQVzz/h_MHz": {"HSE06": 2.28, "DD-PBE0": 2.28, "r²SCAN": 2.21, "PBEsol": 2.05, "PBEsol on the mesh": 2.14}, "η_in_HSE06": 0.86}, {"nucleus": "¹⁴N", "count": 1, "place_Å": "3.65 2.10 -0.43", "from_the_nearest_atom_with_the_most_spin_Å": 3.21, "neighbours": "4 Al at 1.86 to 1.90 Å", "spin_on_each_atom": {"HSE06": 0.047, "DD-PBE0": 0.047, "r²SCAN": 0.047, "PBEsol": 0.04, "PBEsol on the mesh": 0.045}, "spin_in_its_sphere_in_HSE06": {"s": 0.007, "p": 0.02}, "isotropic_a_MHz": {"HSE06": 23.2, "DD-PBE0": 23.2, "r²SCAN": 24.8, "PBEsol": 22.4, "PBEsol on the mesh": 18.7}, "core's_part_of_a_in_HSE06_MHz": -1.1, "axial_b_MHz": {"HSE06": 1.66, "DD-PBE0": 1.66, "r²SCAN": 1.73, "PBEsol": 1.29, "PBEsol on the mesh": 1.64}, "principal_values_in_HSE06_MHz": [26.5, 21.6, 21.5], "axis_of_b_in_HSE06": "0.76 0.44 -0.47", "quadrupole_coupling_eQVzz/h_MHz": {"HSE06": -0.2, "DD-PBE0": -0.2, "r²SCAN": -0.18, "PBEsol": -0.08, "PBEsol on the mesh": -0.16}, "η_in_HSE06": 0.24}, {"nucleus": "²⁷Al", "count": 2, "place_Å": "2.07 2.95 0.22", "from_the_nearest_atom_with_the_most_spin_Å": 2.64, "neighbours": "4 N at 1.89 to 1.92 Å", "spin_on_each_atom": {"HSE06": 0.078, "DD-PBE0": 0.078, "r²SCAN": 0.073, "PBEsol": 0.063, "PBEsol on the mesh": 0.073}, "spin_in_its_sphere_in_HSE06": {"p": 0.009, "d": 0.011}, "isotropic_a_MHz": {"HSE06": -3.34, "DD-PBE0": -2.66, "r²SCAN": -4.12, "PBEsol": 5.06, "PBEsol on the mesh": 3.5}, "axial_b_MHz": {"HSE06": 6.13, "DD-PBE0": 6.14, "r²SCAN": 5.83, "PBEsol": 4.92, "PBEsol on the mesh": 5.87}, "principal_values_in_HSE06_MHz": [-9.5, -9.45, 8.92], "axis_of_b_in_HSE06": "0.07 0.95 -0.30", "quadrupole_coupling_eQVzz/h_MHz": {"HSE06": -2.0, "DD-PBE0": -1.99, "r²SCAN": -1.93, "PBEsol": -2.0, "PBEsol on the mesh": -1.88}, "η_in_HSE06": 0.99}], "agreement_between_methods": {"about": "Each is against HSE06. The overlap is 1 − Σ|s − s′|/Σ(|s| + |s′|) over all atoms, and is 1 where their spins are the same. The counts and the mean are over the shells above that have a principal value of 5 MHz or more in HSE06, and the mean is of the changes' sizes, in the principal value whose axis lies nearest to that of HSE06's largest. DD-PBE0 has nearly HSE06's share of exact exchange in this host, so their agreement is little test.", "DD-PBE0": {"overlap_of_the_atoms'_spins": 1.0, "shells_with_the_same_sign_of_a": "7 of 7", "same_strongest_shell": true, "mean_change_in_the_largest_principal_value_percent": 1}, "r²SCAN": {"overlap_of_the_atoms'_spins": 0.97, "shells_with_the_same_sign_of_a": "7 of 7", "same_strongest_shell": true, "mean_change_in_the_largest_principal_value_percent": 4}, "PBEsol": {"overlap_of_the_atoms'_spins": 0.88, "shells_with_the_same_sign_of_a": "6 of 7", "same_strongest_shell": true, "mean_change_in_the_largest_principal_value_percent": 22}}, "host_crystal": {"space_group": "P6_3mc", "primitive_cell_Å": ["3.1071 0.0000 0.0000", "-1.5536 2.6908 0.0000", "0.0000 0.0000 4.9789"], "supercell_matrix": [[-4, 0, 0], [1, -2, 2], [2, 5, 0]], "nearest_image_Å": 12.4}, "run_times": ["a rough start in PBEsol or PBEsol+U, an HSE06 relaxation, and the couplings in HSE06 and then in the three other methods, and in PBEsol on a mesh, in VASP (160 atoms): 4,283 s on 16 vCPUs (AMD EPYC)."]}